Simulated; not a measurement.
{"formula": "C5H5Br5", "space_group": "P2_1/c", "property": "band gap", "method": {"name": "HSE06, without phonons or spin–orbit coupling, but for the values that name the coupling", "program": "dft", "known_error": "In our tests on crystals of molecules or rare-gas atoms, HSE06's gap was 2 to 4.6 eV narrower than our G₀W₀'s and 3.8 narrower than one measured band gap, though 0.3 above one edge of absorption."}, "notes": ["HSE06's band edges were sought on its k-mesh, at points where the ground state's bands lie at or near their edges, and where its own levels pointed to a narrower gap. So a place that symmetry doesn't fix is usually taken from those bands, and is only rough.", "Coordinates of k are in the reciprocal axes of the conventional cell."], "values": {"band_gap_eV": 4.85, "gap_type": "indirect", "valence_top_at": "near k = (0, 0.11, 0)", "conduction_bottom_at": "zone-boundary point k = (0.5, 0.5, −0.5)", "least_direct_gap_eV": 4.9, "least_direct_gap_at": "near k = (0, 0.17, 0)", "band_gap_with_spin_orbit_eV": 4.81}, "structure": {"cell": {"a": 10.562, "b": 8.35, "c": 11.104, "beta": 100.86}, "sites": [["C", "4e", 0.181, 0.0238, 0.4449], ["C", "4e", 0.1848, 0.6436, 0.892], ["C", "4e", 0.2186, 0.6093, 0.7671], ["C", "4e", 0.302, 0.0439, 0.2836], ["C", "4e", 0.301, 0.1021, 0.4147], ["H", "4e", 0.0983, 0.7145, 0.8905], ["H", "4e", 0.0936, 0.0831, 0.3971], ["H", "4e", 0.2661, 0.1339, 0.2149], ["H", "4e", 0.2615, 0.7095, 0.7272], ["H", "4e", 0.3866, 0.0632, 0.4787], ["Br", "4e", 0.0555, 0.5699, 0.6493], ["Br", "4e", 0.1697, 0.0372, 0.6172], ["Br", "4e", 0.3008, 0.1662, 0.9318], ["Br", "4e", 0.3277, 0.7292, 0.4859], ["Br", "4e", 0.4776, 0.0001, 0.2591]], "relaxed_in": "r²SCAN+rVV10", "starting_structure": "a measured one from the Crystallography Open Database"}, "ground_state": {"method": "r²SCAN+rVV10", "program": "dft", "energy_above_hull_meV_per_atom": 127, "band_gap_eV": 3.86, "magnetic_order": "none"}, "notes_on_the_results": {"notes": ["The gap with spin–orbit coupling is HSE06's, less the 0.04 eV that the coupling takes from the gap in r²SCAN on this structure."]}, "run_times": {"this_property": ["HSE06 single point with band energies (60 atoms, 8 k-points, bands at 6 k-points): 66 s on 32 vCPUs (Intel Xeon).", "r²SCAN single point, 2 runs (60 atoms): 14 s (12 k-points) and 17 s (48 k-points) on 16 vCPUs.", "r²SCAN single point with band energies, 3 runs (60 atoms, 12 k-points): from 16 s (bands at 12 k-points) to 74 s (bands at 62 k-points) on 16 vCPUs (Intel Xeon), summing to 1.9 min.", "r²SCAN+SOC single point with band energies (60 atoms, 12 k-points, with a search for the band edges over many further k-points): 77 s on 16 vCPUs (Intel Xeon).", "Together these used 94 vCPU-minutes.", "Of these, the runs added for a study of the band edges with spin–orbit coupling (methods run: r²SCAN, r²SCAN+SOC) used 59 vCPU-minutes.", "A calculation may also rest on runs that weren't added for it."]}}